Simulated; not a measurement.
{"formula": "MnO", "space_group": "Fm-3m", "property": "band gap", "method": {"name": "HSE06, without phonons or spin–orbit coupling", "program": "dft", "known_error": "In our tests on eight chalcogenides of divalent manganese, HSE06 missed the measured gap by 0.3 eV on average, and was about 1 eV too narrow in the one oxide."}, "notes": ["Whether the gap is direct is judged in the zone of the magnetic cell, which is twice as large as the crystal's primitive cell and folds its bands.", "Excitations within a partly filled d shell can absorb light far below this gap.", "The remaining notes are on the crystal's structure and ground state.", "r²SCAN+U can choose the wrong magnetic order, or give one to a crystal that really has none."], "caution": "The crystal's structure or ground state is in some doubt; see the notes after the results.", "structure": {"cell": {"a": 4.442}, "sites": [["Mn", "4a", 0, 0, 0], ["O", "4b", 0.5, 0.5, 0.5]], "relaxed_in": "r²SCAN+U (U = 1.7 eV on Mn)", "starting_structure": "a measured one from the Crystallography Open Database"}, "values": {"band_gap_eV": 2.9, "gap_type": "indirect", "least_direct_gap_eV": 3.56, "sizes_of_the_largest_moments_within_atomic_spheres_μB": {"Mn": 4.26}}, "measured": ["The measured band gap is 3.9 ± 0.4 eV, at an unstated temperature, by photoemission and inverse photoemission, taken here to be of the form with space group Fm-3m (quoted by Cipriano et al., Journal of Chemical Theory and Computation, 2020).", "A measured gap includes the effects of vibrations and of spin–orbit coupling, which usually narrow it, and an optical one is lower again by the exciton's binding. Where the gap is indirect, a value that isn't said to be direct or indirect may be the lowest direct gap.", "Measured: band gap 3.6 eV (manganosite).", "Measured: band gap 3.6 eV (298 K).", "Measured: band gap 3.6 eV.", "Measured: ordered moment 5 μB (for Mn, neutron diffraction).", "Measured: ordered moment 4.79 μB (for Mn)."], "ground_state": {"method": "r²SCAN+U", "program": "dft", "energy_above_hull_meV_per_atom": 0, "band_gap_eV": 2.09, "magnetic_order": "antiferromagnetic"}, "notes_on_the_results": {"notes": ["The remaining notes are on the crystal's structure and ground state.", "The lowest calculated mixture of competing phases rests on the fitted energy of Mn, with which that metal's compounds are usually off by 0.1 eV for each of its atoms, and seldom by over 0.3. Alloys and other metal-rich compounds of Mn are left out in r²SCAN+U, and one of them might lower the mixture.", "In its magnetic order, a distortion strains the crystal by up to 1.4%, which is averaged out in the structure that is given."]}, "run_times": {"this_property": ["HSE06 single point with band energies (4 atoms, 196 k-points, bands at 3 k-points, spin-polarised): 47 s on 16 vCPUs (Intel Xeon)."]}}